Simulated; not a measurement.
{"formula": "NaY(CO3)2", "space_group": "C2/c", "property": "relaxed structure and formation energy", "method": {"name": "r²SCAN", "program": "dft", "known_error": "On oxides and halides in our tests, it missed measured formation enthalpies by 0.07 eV per atom and volumes by 1% on average. Its competing phases and elements may have used any of our builds. Put on one zero, their energies agreed within 0.13 meV per atom in nine of ten, but about one magnetic run in fifty ended in another state."}, "notes": ["A learned potential took the relaxation's first steps, and DFT finished it. No distortion of lower symmetry was looked for, except any that an order of spins or orbitals brings, so the crystal may be unstable against one.", "The hull is built from a list of measured and predicted phases of these elements, in the same method. Most of those were relaxed by a learned potential and then loosely by DFT, which in a few left the potential's cell as it was.", "In our tests the cohesive energies of 22 transition metals missed by 0.4 eV per atom on average, and a compound carries its elements' errors in proportion.", "A label such as O1 counts that element's sites, in the structure's order.", "The formation energy is relative to bcc Na, hcp Y (ferromagnetic in r²SCAN, unlike the real metal; the moments lower that metal by about 40 meV per Y atom), graphite and O₂ molecules.", "The gap in r²SCAN is typically 20 to 30% too narrow, by our tests."], "structure": {"cell": {"a": 7.419, "b": 10.017, "c": 6.859, "beta": 106.3}, "sites": [["Na", "4e", 0, 0.101, 0.25], ["Y", "4e", 0, 0.5795, 0.25], ["C", "8f", 0.2304, 0.3553, 0.2443], ["O", "8f", 0.0859, 0.3881, 0.0934], ["O", "8f", 0.1991, 0.0524, 0.6291], ["O", "8f", 0.2142, 0.2651, 0.7383]], "relaxed_in": "r²SCAN", "before_relaxation": {"source": "a calculated one from the Alexandria database", "space_group": "C2/c", "cell": {"a": 7.561, "b": 10.098, "c": 6.981, "beta": 106.95}, "sites": [["Na", "4e", 0, 0.0993, 0.25], ["Y", "4e", 0, 0.5796, 0.25], ["C", "8f", 0.2305, 0.3552, 0.2425], ["O", "8f", 0.0854, 0.3892, 0.093], ["O", "8f", 0.1991, 0.0533, 0.6292], ["O", "8f", 0.2137, 0.2652, 0.7431]]}}, "values": {"formation_energy_eV_per_atom": -2.277, "energy_above_hull_meV_per_atom": 8, "cohesive_energy_eV_per_atom": 6.02, "band_gap_eV": 4.78, "gap_is_direct": true, "least_direct_gap_eV": 4.78, "density_g_per_cm3": 3.15, "volume_Å3_per_atom": 12.23, "magnetic_order": "none", "dimensions_of_bonding": 3, "is_polar": false, "nearest_neighbours_Å": {"C–O": 1.27, "Y–O": 2.24, "Na–O": 2.43}, "neighbours": {"Na": "6 O (2 at 2.43, 2 at 2.49 and 2 at 2.65 Å) [2 more O at 3.20 Å]", "Y": "8 O at 2.24 to 2.53 Å", "C": "3 O (1 at 1.27, 1 at 1.28 and 1 at 1.31 Å)", "O1": "1 C at 1.31 Å and 2 Y at 2.28 and 2.37 Å", "O2": "1 C at 1.28 Å, 2 Na at 2.43 and 2.65 Å and 1 Y at 2.53 Å", "O3": "1 C at 1.27 Å, 1 Y at 2.24 Å and 1 Na at 2.49 Å"}, "shortest_distances_of_other_pairs_Å": {"Na–Y": 3.72, "Y–Y": 3.78, "Na–Na": 3.98}, "lowest_mixture_of_other_formulas": [{"formula": "Na3Y(CO3)3", "space_group": "Ama2", "share_of_atoms": 0.533, "formation_energy_eV_per_atom": -2.155, "structure_is_from": "the Materials Project"}, {"formula": "Y2(CO3)3", "space_group": "I2_13", "share_of_atoms": 0.467, "formation_energy_eV_per_atom": -2.433, "structure_is_by_analogy": true}], "energy_above_that_mixture_meV_per_atom": 8}, "notes_on_the_results": {"notes": ["Through its 6 O, Na shares edges with 2 Na and 2 Y, and corners with 2 Y and 6 C. Through its 8 O, Y shares edges with 2 Na, 2 Y and 2 C, and corners with 2 Na and 4 C. Through its 3 O, C shares an edge with 1 Y, and corners with 3 Na and 2 Y.", "Another structure of this formula, one built by analogy with a form of NaSmC₂O₆, in space group Pmc2_1, lies 2 meV per atom above the crystal, which counts as a tie, and its volume is about 12% smaller.", "The relaxed crystal is itself among the listed phases, one from Alexandria.", "No moments survive from a start with parallel spins.", "The band gap is direct, at the zone-boundary point k = (0, 1, 0). Here k is in the reciprocal axes of the conventional cell."]}, "run_times": {"relaxation_and_ground_state": ["The learned potential PET-MAD, first guess at the structure, which DFT may not use (20 atoms): 17 s on 4 vCPUs (AMD EPYC).", "r²SCAN single point, 2 runs (20 atoms): 8 s (45 k-points, spin-polarised) and 11 s (180 k-points) on 16 vCPUs (AMD EPYC).", "r²SCAN relaxation (20 atoms, 45 k-points, 5 steps): 8 s on 16 vCPUs (AMD EPYC).", "r²SCAN single point with band energies, 2 runs (20 atoms, 45 k-points): 3 s (bands at 106 k-points) and 3 s (bands at 39 k-points) on one H100 GPU.", "r²SCAN single point with band energies (20 atoms, 45 k-points, bands at 25 k-points): 7 s on 16 vCPUs (AMD EPYC).", "Together these used 10 vCPU-minutes and 6 s of an H100."]}}